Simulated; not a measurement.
{"formula": "C12H12CuN2O2S", "space_group": "P-1", "property": "magnetic ground state among collinear orders", "method": {"name": "r²SCAN+rVV10", "program": "dft", "known_error": "On insulators without a U in our tests, it told rightly whether a magnet has a net moment or is an antiferromagnet in 124 of 135, missed measured ordered moments by 0.4 μB on average, and gave an order to 9 of 22 that really have none. Its competing phases and elements may have used any of our builds. Put on one zero, their energies agreed within 0.13 meV per atom in nine of ten, but about one magnetic run in fifty ended in another state."}, "notes": ["The moments are spins alone, and a site's is that within a sphere whose radius is about 0.4 of its atom's shortest bond.", "A label such as N1 counts that element's sites, in the structure's order.", "r²SCAN binds monovalent Cu in oxides too weakly against divalent Cu and the metal, by about 0.1 eV for each Cu atom in our test against measurement. So it makes Cu₂O unstable against CuO and Cu, though the real one is stable.", "Without a U, the gap in r²SCAN+rVV10 of a compound with moments on an open d shell can be several times too narrow."], "caution": "Some of these results are doubtful; see the notes after them.", "values": {"magnetic_order": "antiferromagnetic", "kind_of_order_is_decided_in_this_method": true, "net_moment_μB_per_formula_unit": 0.0, "site_moments_μB": {"N1": [0.05, -0.05], "Cu": [0.62, -0.62]}, "list_of_orders": [{"order": "spins opposed in all of the Cu–Cu pairs at 3.02 Å, all at 6.50 Å, all at 7.85 Å and all at 9.09 Å", "energy_meV_per_magnetic_atom": -61}, {"order": "the ground state's order (spins opposed in all of the Cu–Cu pairs at 3.02 Å, all at 6.50 Å, none at 7.85 Å and all at 9.09 Å)", "energy_meV_per_magnetic_atom": -61}, {"order": "spins opposed in all of the Cu–Cu pairs at 3.02 Å, all at 6.50 Å, all at 7.85 Å and none at 9.09 Å", "energy_meV_per_magnetic_atom": -61}, {"order": "spins opposed in all of the Cu–Cu pairs at 3.02 Å, none at 6.50 Å, all at 7.85 Å and none at 9.09 Å", "energy_meV_per_magnetic_atom": -61}, {"order": "parallel spins", "energy_meV_per_magnetic_atom": 0}]}, "structure": {"cell": {"a": 7.216, "b": 7.85, "c": 11.735, "alpha": 76.93, "beta": 71.49, "gamma": 80.91}, "sites": [["N", "2i", 0.1193, 0.0856, 0.2071], ["N", "2i", 0.2484, 0.7597, 0.6609], ["H", "2i", 0.0532, 0.4427, 0.8], ["H", "2i", 0.0605, 0.4602, 0.5981], ["H", "2i", 0.1316, 0.579, 0.9804], ["H", "2i", 0.2131, 0.3221, 0.2004], ["H", "2i", 0.2226, 0.3166, 0.5033], ["H", "2i", 0.2883, 0.3658, 0.6261], ["H", "2i", 0.3039, 0.8393, 0.8647], ["H", "2i", 0.3761, 0.8212, 0.3453], ["H", "2i", 0.3993, 0.3613, 0.9792], ["H", "2i", 0.4282, 1.046, 0.3109], ["H", "2i", 0.4033, 0.1321, 0.8629], ["H", "2i", 0.4577, 0.9073, 0.4465], ["Cu", "2i", 0.0423, 0.9213, 0.6202], ["C", "2i", 0.0211, 0.805, 0.2113], ["C", "2i", 0.0258, 0.6713, 0.1515], ["C", "2i", 0.1225, 0.9559, 0.1466], ["C", "2i", 0.1297, 0.6849, 0.0263], ["C", "2i", 0.1673, 0.3445, 0.5954], ["C", "2i", 0.2159, 0.2245, 0.1475], ["C", "2i", 0.2247, 0.9679, 0.0201], ["C", "2i", 0.2259, 0.8295, 0.9611], ["C", "2i", 0.3213, 0.2458, 0.0233], ["C", "2i", 0.3238, 0.1186, 0.9596], ["C", "2i", 0.3666, 0.9381, 0.3843], ["C", "2i", 0.3717, 0.6582, 0.6897], ["O", "2i", 0.0742, 0.1924, 0.67], ["O", "2i", 0.1723, 0.9892, 0.448], ["S", "2i", 0.46, 0.4823, 0.2701]], "relaxed_in": "r²SCAN+rVV10", "starting_structure": "a measured one from the Crystallography Open Database"}, "ground_state": {"method": "r²SCAN+rVV10", "program": "dft", "energy_above_hull_meV_per_atom": 250}, "notes_on_the_results": {"notes": ["By their coarse meshes of k-points, the list's energies can be several meV off.", "Some of its opposed spins lie within one molecule or ion, so they may only be paired there, with no long-range order.", "Its volume ends 7% smaller than in the measured structure from which it began. The calculation leaves out thermal and zero-point expansion.", "Spins are opposed in all of the Cu–Cu pairs at 3.02 Å. The spins form alternating (001) layers, 2.6 to 8.3 Å apart.", "This is the lowest state found from 24 collinear starts. The list's distances and energies, per Cu, are from rougher runs with fewer k-points, on one structure close to the final one. With the two compared states relaxed and with the full k-points, this state lies 21 meV per Cu below parallel spins. The list leaves out further states, from 0.0 up."]}}